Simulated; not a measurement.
{"formula": "Gd3ONS2", "space_group": "C2/m", "property": "magnetic ordering temperature, exchange couplings and magnons", "method": {"name": "r²SCAN fit to collinear orders' energies, with a classical Monte Carlo", "program": "The DFT code and UppASD 6.0.2", "known_error": "Our tests had too few crystals with such spins to give its error."}, "notes": ["These values belong to the calculated collinear order, which may well not be the real one, and another order would have others.", "The couplings are from the energies of collinear orders, with the relaxed crystal held. 23 runs were made, in cells of up to 28 atoms. The k-meshes have 18 to 36 points.", "The magnons are from linear spin-wave theory without anisotropy.", "The Curie–Weiss temperature is much rougher than an ordering temperature, and can have the wrong sign where couplings compete.", "A coupling's neighbours are the number of such pairs that an atom of its first site has, on average.", "The model lacks the coupling between spins two steps apart along a row of neighbours that repeats every 3.88 Å. Where other fits of ours had such a coupling, it made 23 of 149 otherwise stable orders unstable, so a spiral isn't ruled out for the crystal.", "With the same couplings, quantum spins S would have mean-field and Curie–Weiss temperatures (S + 1)/S times as large as these classical ones.", "The model leaves out the spins' dipolar energy, which matters where they order at a few kelvin.", "An element's sites are numbered as they come in the structure.", "The remaining notes are on the crystal's structure and ground state.", "The gap in r²SCAN is typically 20 to 30% too narrow, by our tests.", "r²SCAN can choose the wrong magnetic order, or give one to a crystal that really has none."], "caution": "The crystal's structure or ground state is in some doubt; see the notes after the results.", "values": {"neel_temperature_K": 12, "mean_field_temperature_K": 17, "curie_weiss_temperature_K": -28, "model_keeps_the_order": true, "magnon_bandwidth_meV": 1.6, "fastest_magnon_speed_km_per_s": 0.71, "slowest_magnon_speed_km_per_s": 0.39, "mean_spins_with_what_they_induce_μB": {"Gd1": 7.0, "Gd2": 7.0, "Gd3": 7.0}, "chief_couplings": [{"pair": "Gd1–Gd3", "distance_Å": 3.53, "neighbours": 2, "spins": "opposed", "J_meV": -1.42}, {"pair": "Gd1–Gd3", "distance_Å": 3.87, "neighbours": 2, "spins": "opposed", "J_meV": -0.58}, {"pair": "Gd1–Gd3", "distance_Å": 5.83, "neighbours": 1, "spins": "opposed", "J_meV": -0.34}, {"pair": "Gd2–Gd3", "distance_Å": 3.69, "neighbours": 2, "spins": "opposed", "J_meV": -0.51}, {"pair": "Gd2–Gd3", "distance_Å": 4.3, "neighbours": 1, "spins": "opposed", "J_meV": -0.17}, {"pair": "Gd2–Gd3", "distance_Å": 5.79, "neighbours": 2, "spins": "opposed", "J_meV": -0.5}, {"pair": "Gd3–Gd3", "distance_Å": 3.73, "neighbours": 1, "spins": "parallel", "J_meV": -0.63}, {"pair": "Gd3–Gd3", "distance_Å": 3.88, "neighbours": 2, "spins": "parallel", "J_meV": -0.42}, {"pair": "Gd3–Gd3", "distance_Å": 4.6, "neighbours": 2, "spins": "parallel", "J_meV": -0.28}, {"pair": "Gd1–Gd1", "distance_Å": 3.88, "neighbours": 2, "spins": "parallel", "J_meV": -0.75}, {"pair": "Gd2–Gd2", "distance_Å": 3.88, "neighbours": 2, "spins": "parallel", "J_meV": 0.14}, {"pair": "Gd2–Gd2", "distance_Å": 4.34, "neighbours": 2, "spins": "opposed", "J_meV": -0.49}, {"pair": "Gd1–Gd2", "distance_Å": 4.19, "neighbours": 1, "spins": "opposed", "J_meV": -0.38}, {"pair": "Gd1–Gd2", "distance_Å": 4.25, "neighbours": 2, "spins": "parallel", "J_meV": -0.25}, {"pair": "Gd1–Gd2", "distance_Å": 5.71, "neighbours": 2, "spins": "opposed", "J_meV": -0.68}]}, "structure": {"cell": {"a": 15.258, "b": 3.878, "c": 9.627, "beta": 99.11}, "sites": [["Gd", "4i", 0.0504, 0, 0.2655], ["Gd", "4i", 0.1982, 0, 0.6714], ["Gd", "4i", 0.3878, 0, 0.0533], ["O", "4i", 0.4619, 0, 0.8599], ["N", "4i", 0.097, 0, 0.8068], ["S", "4i", 0.2138, 0, 0.1527], ["S", "4i", 0.3662, 0, 0.5278]], "relaxed_in": "r²SCAN", "starting_structure": "a calculated one, made by putting other elements into a structure from the Materials Project or the Crystallography Open Database and relaxing it with the learned potential PET-OMat"}, "ground_state": {"method": "r²SCAN", "program": "dft", "energy_above_hull_meV_per_atom": 5, "magnetic_order": "antiferromagnetic", "kind_of_order_is_decided_in_this_method": false}, "notes_on_the_results": {"notes": ["They are fitted to E = −Σ J e·e over pairs of unit vectors, so a positive J favours parallel spins. There are 16 couplings, out to 5.8 Å, which take in those of longer bonds. Of the couplings, 1 is too small to tell from none, and taken as none. The fit has no separate term for 4 bonds within that reach, the shortest at 4.99 Å, so their couplings are either missing or taken in by others. The fit misses the energies by 0.02 meV per spin, where those energies span 5.8 meV per spin.", "All of one atom's couplings add up to: Gd1 +4.06, Gd2 +4.66, Gd3 +4.51 meV. In such a sum each counts as positive where it favours this order. In the model, parallel spins lie 5.8 meV per spin above this order, with the structure held.", "In the model this order is stable against every small turn, so no spiral, canting or other order lies lower.", "The remaining notes are on the crystal's structure and ground state.", "The magnetic order is undecided, since the lowest states are too close to rank with confidence."]}, "run_times": {"this_property": ["r²SCAN single point, 15 runs (28 atoms, spin-polarised): from 7 s (24 k-points) to 40 s (18 k-points) on 16 vCPUs, summing to 5.5 min.", "r²SCAN single point, 8 runs (14 atoms, 36 k-points, spin-polarised): 24 to 44 s each on 4 vCPUs (Intel Xeon), summing to 4.6 min.", "UppASD, classical Heisenberg Monte Carlo temperature scan with the model's ground state and spin waves (12 spins and 82 couplings per cell, supercells of some thousands of spins): 24 s on 16 vCPUs (AMD EPYC).", "Together these used 1.9 vCPU-hours."]}}